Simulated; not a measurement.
{"formula": "CrMn", "space_group": "Imma", "property": "magnetocrystalline anisotropy and orbital moments", "method": {"name": "r²SCAN with spin–orbit coupling, in the projected form, by second variation, summed by tetrahedra", "program": "dft", "known_error": "On 20 ferromagnetic metals in our tests, given their measured structures and orders, it had the measured easy direction for 16 and the anisotropy constant within a factor of two for 10, but another order can reverse its sign. r²SCAN has no unique form for spins that can tilt. On 60 random magnets with small cells, in the DFT code but with smearing, older PAW data and coarser k-meshes, the spin–orbit part in its multicollinear form, which we trust less, differed from the projected form's by a median of 21%, and had the other sign for 6. In the projected form, second variation came within 10% of self-consistent runs for 56 of the 58 of those that had both."}, "notes": ["In the calculated order, spins are opposed in all of the Mn–Mn pairs at 2.63 Å and in all of the Cr–Mn pairs at 2.64 Å. The real crystal's pattern can be another.", "The anisotropy is for 0 K, and includes the dipolar energy. We haven't tested the orbital moments against measurements.", "The remaining notes are on the crystal's structure and ground state.", "r²SCAN puts the magnetic metals Cr, Fe and Co too low in energy beside many of their compounds, so one that has been made can seem unstable, most of all where that element is among its competing phases.", "r²SCAN can give a metal moments that are too large, or that the real one lacks, and can choose the wrong order.", "r²SCAN's large moments on Cr or Mn made several metals' volumes over 5% too large in our tests."], "structure": {"cell": {"a": 2.975, "b": 4.364, "c": 8.779}, "sites": [["Cr", "4e", 0, 0.25, 0.1246], ["Mn", "4e", 0, 0.25, 0.6264]], "relaxed_in": "r²SCAN", "starting_structure": "a calculated one from the Alexandria database"}, "values": {"anisotropy_constant_MJ_per_m3": 0.23, "anisotropy_energy_meV_per_magnetic_atom": 0.021, "easy_axis": "c", "hard_axis": "a", "direction_is_clear_of_the_k_point_error": true, "orbital_moments_μB": {"spins along c": {"Cr": -0.017, "Mn": 0.008}, "spins along b": {"Cr": -0.013, "Mn": 0.005}}}, "ground_state": {"method": "r²SCAN", "program": "dft", "energy_above_hull_meV_per_atom": 22, "magnetic_order": "antiferromagnetic"}, "notes_on_the_results": {"notes": ["Spin–orbit coupling is added to the collinear state by second variation. In r²SCAN the spin moments within atomic spheres are Cr ±3.04, Mn ±3.70 μB. The magnetic atoms are taken to be those of Cr and Mn.", "The easiest direction is c. Spins along b cost 0.0207 meV per magnetic atom more, and along a, the hardest, 0.0320. The barrier between the first two is K = 0.232 MJ/m³, to within about 0.009 from the k-points and how they are summed.", "In meV per magnetic atom, the energy along b less that along c is made of +0.0203 from spin–orbit coupling in second variation with smearing, +0.0003 from removing the smearing and +0.0001 from the dipolar fields between the atoms (without a sample's shape). Half the change in each element's spin–orbit energy is Cr +0.0130, Mn +0.0071. That splits what two elements cause together equally between them, and would add up to the first part if second order were exact.", "Orbital moments are means over a site's atoms, projected on orthogonalised (Löwdin) atomic orbitals, in second variation, and positive where parallel to the atom's spin.", "The dipolar part is summed over the spin density of the run without spin–orbit coupling. It leaves out each atom's field on itself, taking an atom to be all the points that lie nearest to it. With touching spheres as the atoms, it would be +0.0005 meV per magnetic atom, in place of +0.0001.", "In its projected form, r²SCAN sees the spin density only along the direction that is being tested, so a tilt of the spins away from that direction has no exchange field.", "The finest k-mesh has 3,920 points. The directions' energies are summed on it by tetrahedra, which have no smearing but converge more slowly with the k-mesh. The density, the spin and orbital moments and the elements' shares have a Gaussian smearing of 0.1 eV. The PAW data and the cutoff, of 528 eV, are the defaults of the DFT code."]}, "run_times": {"this_property": ["r²SCAN single point (8 atoms, 490 k-points, spin-polarised): 17 s on 4 vCPUs (Intel Xeon).", "NumPy and SciPy, dipolar sum over the spin density: 2 s on 4 vCPUs (Intel Xeon).", "r²SCAN single point with force-theorem magnetic anisotropy, continued from the converged state (8 atoms, 490 k-points, 3,920-point k-mesh for the non-self-consistent bands, spin-polarised): 5.7 min on 4 vCPUs (Intel Xeon).", "Together these used 24 vCPU-minutes."]}}